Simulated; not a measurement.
{"formula": "AgCdSb", "space_group": "F-43m", "property": "plasma frequency and Fermi velocity", "method": {"name": "r²SCAN+rVV10", "program": "The DFT code and BoltzTraP2 26.3.1", "known_error": "In our tests on 28 metals, its plasma frequencies missed the measured ones by 13% in the median and were mostly too high, most of all in the magnets Fe and FeSn, at 1.7 and 2.6 times the measured."}, "notes": ["BoltzTraP2 interpolated the bands from 256 irreducible k-points. The sums over the Fermi surface are at 300 K, without spin–orbit coupling. The plasma frequency is Drude's, unscreened. All electrons are taken to have one mean free path λ, which isn't calculated. Correlations that make electrons heavier are left out."], "structure": {"cell": {"a": 6.578}, "sites": [["Ag", "4a", 0, 0, 0], ["Cd", "4c", 0.25, 0.25, 0.25], ["Sb", "4d", 0.75, 0.75, 0.75]], "relaxed_in": "r²SCAN+rVV10", "starting_structure": "a calculated one from the Materials Project"}, "values": {"plasma_frequency_eV": 5.07, "rms_fermi_velocity_1e5_m_per_s": 9.08, "resistivity_times_mean_free_path_1e-16_ohm_m2": 17.9}, "ground_state": {"method": "r²SCAN+rVV10", "program": "dft", "energy_above_hull_meV_per_atom": 70, "magnetic_order": "none"}, "notes_on_the_results": {"notes": ["On their own k-mesh, these sums have 0.28 states per eV and atom at the Fermi level."]}, "run_times": {"this_property": ["r²SCAN+rVV10 single point with band energies, 5 runs (3 atoms, 9×9×9 k-mesh): from 8 s (bands at 45 k-points) to 14 s (bands at 320 k-points) on 4 vCPUs (AMD EPYC), summing to 55 s.", "BoltzTraP2, band interpolation and Boltzmann transport, 3 runs (3 atoms, 3 bands): from 6 s (104 irreducible k-points) to 9 s (256 irreducible k-points) on 4 vCPUs (AMD EPYC), summing to 23 s.", "Together these used 5.2 vCPU-minutes."]}}